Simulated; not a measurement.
{"material": "P6/mmm MgB₂(0001) on Cmcm ZrTe₅(010)", "family": "joints between two conductors", "design": {"substrate": "ZrTe5", "film": "MgB2", "fit": 1}, "method": "One abrupt interface between two stoichiometric slabs in vacuum, at 0 K, with the film strained to the substrate. Indices are on the axes of each space group's standard setting. Each crystal was relaxed beforehand in r²SCAN+rVV10 in VASP. The learned potential PET-MAD ranked its faces and endings, and with D3 chose the arrangement, and but for magnetic metals and some other magnets set the film's thinning and inner displacements and each slab's far face, which DFT holds as they are. r²SCAN+rVV10 in our DFT code (PAW, 480 eV, dipole correction) relaxed up to 6 Å on each side of the interface, and the same atoms of each slab alone, for up to three pairs of endings. The values are those of the pair with the highest work of separation less the cost of its two cuts, which is the potential's less what the bare slabs gain in DFT.", "check_against_measurements": {"summary": "The works were compared with published values for 30 pairs. The 6 pairs of solid elements, whose values rest on estimated surface energies, were 0.27 J/m² off (root mean square), but the 24 of a metal on a carbide, nitride or boride, mostly measured as liquid drops and then raised by 28% (the median by which the solid metals' calculated surface energies exceed their liquids' measured surface tensions), were 1.3 J/m² too high on average, and their differences hardly beat predicting none (1.15 against 1.26 J/m²). The work functions of 41 faces, nearly all of elements, were 0.31 eV off, and 0.11 eV too low on average. Works between other compounds, and the distance, are unchecked. About a fifth of the library was added after this comparison: most of its magnets, ordered alloys and semimetals, every crystal of over 24 atoms, and those with Pr, Nd or a noble gas.", "properties": {"work of separation": {"bar": "missed, with an error in a change of 1.18 J/m², against a bar of 0.45 and 1.44 for predicting no change", "least_change_taken_as_resolved": "1.45 J/m²"}, "contact potential": {"bar": "missed, with an error in a change of 0.41 eV, against a bar of 0.30 and 0.82 for predicting no change", "least_change_taken_as_resolved": "0.45 eV"}}}, "warnings": ["Nothing tests how far the two crystals would react in time, or whether this interface could be grown. Other faces, endings or oxygen contents can give very different values."], "caution": "Some of these results are doubtful; see the notes after them.", "substrate": {"formula": "ZrTe5", "space_group": "Cmcm", "lattice_lengths_A": [4.016, 14.85, 13.684], "face": "(010)", "cells_in_the_ending": 1, "outer_planes_before_relaxing": "Te₂, ZrTe at 1.6 Å, Te₂ at 2.1 Å", "on_the_relaxed_bare_face": "each element's outermost atom lies at a depth of 0.0 Å for Te and 1.7 Å for Zr", "bare_work_function_eV": 4.51}, "film": {"formula": "MgB2", "space_group": "P6/mmm", "lattice_lengths_A": [3.068, 3.068, 3.491], "face": "(0001)", "cells_in_the_ending": 1, "outer_planes_before_relaxing": "Mg, B₂ at 1.7 Å", "on_the_relaxed_bare_face": "each element's outermost atom lies at a depth of 0.0 Å for Mg and 1.7 Å for B", "note": "The lattice lengths are the unstrained crystal's, and the bare levels the strained film's.", "bare_work_function_eV": 4.41}, "fit": "14 cells of MgB₂(0001) on 2 of ZrTe₅(010), with [5-4-10] along [100], in 109.9 Å² and 216 atoms; the film is strained by −1.0% and −2.6% in the plane and +0.4% along its normal", "values": {"work_of_separation_J_per_m2": 0.81, "shortest_distance_across_A": 2.71, "contact_potential_eV": -0.1}, "standard_errors": {"contact_potential_eV": 0.12}, "definitions": {"work_of_separation_J_per_m2": "The energy to part the interface into two relaxed slabs, with the film still strained.", "shortest_distance_across_A": "The shortest distance between an atom of the substrate and one of the film.", "contact_potential_eV": "The film's work function less the substrate's, on the bare faces that join.", "standard_errors": "Rough allowances for tied endings, a field in a slab, charge in r²SCAN's bands or a semimetal's gap on the k-mesh. They aren't statistical, and leave out the method's own error."}, "search": ["the learned potential PET-MAD, with D3's dispersion, relaxed 32 placings of 2 pairs of endings, and has a work of separation of 1.02 J/m² for this one", "ZrTe₅ ends, before relaxing and in one cell of its face, in Te₂, ZrTe at 1.6 Å, Te₂ at 2.1 Å", "MgB₂ ends, before relaxing and in one cell of its face, in Mg, B₂ at 1.7 Å"], "other_endings": ["in the same DFT with MgB₂ ending in B₂, Mg at 1.7 Å, which ranks 0.52 J/m² behind: contact potential +1.18 eV and work of separation 0.26 J/m², with a bare work function of 5.69 eV for MgB₂ and B–Te nearest across (its joined cell's furthest atom, of Zr, moved 0.87 Å; less sure, for a rearranged bare slab)"], "bonding": "shortest distance across 2.71 Å (Mg–Te, the film's atom first); contacts within 1.17 times their covalent radii and 0.7 Å of both atoms' shortest: Mg–Te 10.9 per nm² at 2.71–3.24 Å", "structure": {"cell_A": [[8.032, 0.0, 0.0], [0.0, 13.684, 0.0], [0.0, 0.0, 40.32]], "symbols": "Te Te Te Zr Te Te Te Te Zr Te Te Te Te Te Te Zr Te Te Te Te Zr Te Te Te Te Te Te Zr Te Te Te Te Zr Te Te Te Te Te Te Zr Te Te Te Te Zr Te Te Te B B Mg B B Mg B B Mg B B Mg B B Mg B B Mg B B Mg B B Mg B B Mg B B Mg B B Mg B B Mg B B Mg B B Mg B B Mg B B Mg B B Mg B B Mg B B Mg B B Mg B B Mg B B Mg B B Mg B B Mg B B Mg B B Mg B B Mg B B Mg B B Mg B B Mg B B Mg B B Mg B B Mg B B Mg B B Mg B B Mg B B Mg B B Mg B B Mg B B Mg B B Mg B B Mg B B Mg B B Mg B B Mg B B Mg B B Mg B B Mg B B Mg B B Mg B B Mg B B Mg B B Mg B B Mg B B Mg B B Mg", "substrate_atoms": 48, "positions_from_the_learned_potential_A": [[2.0, 2.04, 6.63], [2.0, 4.79, 6.62], [4.01, 10.27, 8.02], [8.03, 3.42, 8.32], [2.0, 7.71, 8.71], [2.0, 12.81, 8.71], [4.01, 5.96, 9.89], [4.01, 0.89, 9.89], [2.01, 10.26, 10.25], [2.0, 3.43, 10.54], [4.02, 11.64, 11.94], [4.02, 8.88, 11.94], [0.0, 2.04, 14.0], [0.0, 4.8, 14.0], [2.02, 10.26, 15.84], [2.01, 3.42, 15.64], [8.03, 7.76, 16.26], [0.01, 12.77, 16.26], [2.0, 5.86, 17.26], [2.02, 0.98, 17.25], [4.04, 10.26, 18.02], [0.0, 3.41, 17.95], [2.07, 12.03, 19.47], [1.96, 8.51, 19.48], [6.02, 2.04, 6.63], [6.02, 4.79, 6.62], [8.03, 10.27, 8.02], [4.01, 3.42, 8.32], [6.02, 7.71, 8.71], [6.02, 12.81, 8.71], [8.03, 5.96, 9.89], [8.03, 0.89, 9.89], [6.03, 10.26, 10.25], [6.02, 3.43, 10.54], [8.03, 11.64, 11.94], [8.03, 8.88, 11.94], [4.02, 2.04, 14.0], [4.02, 4.8, 14.0], [6.03, 10.26, 15.83], [6.02, 3.42, 15.63], [4.01, 7.76, 16.28], [4.03, 12.77, 16.26], [6.02, 5.85, 17.24], [6.04, 1.0, 17.24], [0.0, 10.27, 18.0], [4.02, 3.41, 17.96], [6.07, 12.09, 19.49], [6.03, 8.44, 19.49], [6.74, 9.71, 33.7], [5.58, 11.0, 33.7], [5.01, 9.38, 32.01], [6.73, 9.7, 30.26], [5.58, 11.0, 30.26], [5.01, 9.37, 28.54], [6.73, 9.7, 26.79], [5.58, 11.0, 26.79], [5.01, 9.37, 25.09], [6.73, 9.69, 23.35], [5.58, 11.02, 23.36], [5.01, 9.39, 21.8], [1.0, 11.66, 33.7], [7.87, 12.96, 33.7], [7.3, 11.33, 32.01], [0.99, 11.65, 30.26], [7.88, 12.95, 30.26], [7.3, 11.33, 28.54], [0.99, 11.65, 26.79], [7.88, 12.96, 26.79], [7.3, 11.33, 25.09], [1.0, 11.67, 23.35], [7.86, 12.98, 23.32], [7.32, 11.32, 21.78], [3.87, 10.69, 33.7], [2.71, 11.98, 33.7], [2.14, 10.35, 32.01], [3.86, 10.67, 30.26], [2.71, 11.98, 30.26], [2.14, 10.35, 28.54], [3.86, 10.68, 26.79], [2.71, 11.98, 26.79], [2.14, 10.35, 25.09], [3.85, 10.69, 23.32], [2.7, 11.99, 23.36], [2.14, 10.33, 21.7], [0.43, 0.91, 33.7], [7.3, 2.21, 33.7], [6.73, 0.58, 32.01], [0.42, 0.9, 30.26], [7.3, 2.2, 30.26], [6.73, 0.58, 28.54], [0.42, 0.9, 26.79], [7.3, 2.2, 26.79], [6.72, 0.58, 25.09], [0.41, 0.93, 23.35], [7.3, 2.22, 23.35], [6.71, 0.62, 21.64], [3.3, 13.62, 33.7], [2.13, 1.23, 33.7], [1.56, 13.29, 32.01], [3.29, 13.61, 30.26], [2.14, 1.22, 30.26], [1.57, 13.28, 28.54], [3.29, 13.61, 26.79], [2.14, 1.23, 26.79], [1.56, 13.29, 25.09], [3.28, 13.62, 23.32], [2.13, 1.25, 23.36], [1.55, 13.36, 21.77], [6.16, 12.64, 33.7], [5.0, 0.25, 33.7], [4.43, 12.31, 32.01], [6.16, 12.63, 30.26], [5.01, 0.25, 30.26], [4.43, 12.3, 28.54], [6.16, 12.63, 26.79], [5.01, 0.25, 26.79], [4.43, 12.31, 25.09], [6.15, 12.65, 23.35], [5.01, 0.26, 23.3], [4.39, 12.32, 21.7], [7.89, 3.84, 33.7], [6.72, 5.14, 33.7], [6.15, 3.51, 32.01], [7.88, 3.83, 30.26], [6.73, 5.13, 30.26], [6.15, 3.51, 28.54], [7.88, 3.83, 26.79], [6.73, 5.14, 26.79], [6.15, 3.51, 25.09], [7.88, 3.83, 23.35], [6.73, 5.12, 23.34], [6.16, 3.51, 21.61], [2.72, 2.87, 33.7], [1.56, 4.16, 33.7], [0.99, 2.54, 32.01], [2.71, 2.86, 30.26], [1.57, 4.16, 30.26], [0.99, 2.53, 28.54], [2.71, 2.86, 26.79], [1.56, 4.16, 26.79], [0.99, 2.54, 25.09], [2.72, 2.87, 23.35], [1.56, 4.15, 23.35], [0.99, 2.55, 21.61], [5.59, 1.89, 33.7], [4.43, 3.18, 33.7], [3.86, 1.56, 32.01], [5.58, 1.88, 30.26], [4.43, 3.18, 30.26], [3.86, 1.55, 28.54], [5.58, 1.88, 26.79], [4.43, 3.18, 26.79], [3.86, 1.56, 25.08], [5.58, 1.89, 23.34], [4.43, 3.18, 23.35], [3.85, 1.6, 21.65], [7.31, 6.78, 33.7], [6.15, 8.07, 33.7], [5.58, 6.44, 32.01], [7.3, 6.77, 30.26], [6.15, 8.07, 30.26], [5.58, 6.44, 28.54], [7.3, 6.77, 26.79], [6.15, 8.07, 26.79], [5.59, 6.44, 25.09], [7.3, 6.76, 23.3], [6.16, 8.05, 23.36], [5.59, 6.39, 21.65], [2.15, 5.8, 33.7], [0.99, 7.09, 33.7], [0.42, 5.47, 32.01], [2.14, 5.79, 30.26], [0.99, 7.09, 30.26], [0.42, 5.46, 28.54], [2.14, 5.79, 26.79], [0.99, 7.09, 26.79], [0.42, 5.46, 25.08], [2.14, 5.76, 23.36], [1.0, 7.08, 23.33], [0.43, 5.41, 21.66], [5.02, 4.82, 33.7], [3.86, 6.12, 33.7], [3.28, 4.49, 32.01], [5.01, 4.81, 30.26], [3.86, 6.11, 30.26], [3.29, 4.49, 28.54], [5.01, 4.81, 26.79], [3.86, 6.11, 26.79], [3.29, 4.48, 25.09], [5.02, 4.8, 23.36], [3.87, 6.09, 23.36], [3.29, 4.47, 21.62], [1.57, 8.73, 33.7], [0.41, 10.03, 33.7], [7.87, 8.4, 32.01], [1.57, 8.72, 30.26], [0.42, 10.02, 30.26], [7.88, 8.4, 28.54], [1.57, 8.72, 26.79], [0.42, 10.02, 26.79], [7.88, 8.39, 25.09], [1.57, 8.7, 23.36], [0.43, 10.01, 23.32], [7.9, 8.38, 21.68], [4.44, 7.75, 33.7], [3.28, 9.05, 33.7], [2.71, 7.42, 32.01], [4.44, 7.74, 30.26], [3.29, 9.04, 30.26], [2.71, 7.42, 28.54], [4.44, 7.74, 26.79], [3.29, 9.05, 26.79], [2.71, 7.42, 25.09], [4.45, 7.72, 23.34], [3.28, 9.03, 23.35], [2.74, 7.34, 21.79]], "relaxed_positions_A": [[2.0, 2.04, 6.63], [2.0, 4.79, 6.62], [4.01, 10.27, 8.02], [8.03, 3.42, 8.32], [2.0, 7.71, 8.71], [2.0, 12.81, 8.71], [4.01, 5.96, 9.89], [4.01, 0.89, 9.89], [2.01, 10.26, 10.25], [2.0, 3.43, 10.54], [4.02, 11.64, 11.94], [4.02, 8.88, 11.94], [0.0, 2.04, 14.0], [0.0, 4.8, 14.0], [2.02, 10.26, 15.81], [2.01, 3.42, 15.62], [8.03, 7.75, 16.26], [0.02, 12.78, 16.26], [2.01, 5.85, 17.25], [2.02, 0.99, 17.24], [4.03, 10.26, 18.02], [0.0, 3.42, 17.89], [2.09, 12.05, 19.48], [1.95, 8.49, 19.48], [6.02, 2.04, 6.63], [6.02, 4.79, 6.62], [8.03, 10.27, 8.02], [4.01, 3.42, 8.32], [6.02, 7.71, 8.71], [6.02, 12.81, 8.71], [8.03, 5.96, 9.89], [8.03, 0.89, 9.89], [6.03, 10.26, 10.25], [6.02, 3.43, 10.54], [8.03, 11.64, 11.94], [8.03, 8.88, 11.94], [4.02, 2.04, 14.0], [4.02, 4.8, 14.0], [6.04, 10.26, 15.81], [6.02, 3.42, 15.62], [4.02, 7.75, 16.27], [4.03, 12.77, 16.26], [6.03, 5.85, 17.23], [6.03, 0.99, 17.23], [0.01, 10.27, 18.02], [4.02, 3.42, 17.89], [6.09, 12.1, 19.49], [6.01, 8.43, 19.49], [6.73, 9.71, 33.84], [5.57, 11.0, 33.84], [5.0, 9.38, 32.15], [6.73, 9.7, 30.39], [5.58, 11.0, 30.39], [5.0, 9.37, 28.67], [6.73, 9.7, 26.92], [5.58, 11.0, 26.92], [5.01, 9.37, 25.18], [6.74, 9.7, 23.4], [5.56, 11.01, 23.4], [5.01, 9.38, 21.82], [1.0, 11.66, 33.84], [7.87, 12.96, 33.84], [7.3, 11.33, 32.15], [0.99, 11.65, 30.39], [7.87, 12.95, 30.39], [7.3, 11.33, 28.67], [0.99, 11.65, 26.92], [7.87, 12.96, 26.92], [7.3, 11.33, 25.18], [1.01, 11.67, 23.39], [7.84, 12.97, 23.38], [7.31, 11.33, 21.81], [3.87, 10.69, 33.84], [2.7, 11.98, 33.84], [2.13, 10.35, 32.15], [3.86, 10.67, 30.39], [2.71, 11.98, 30.39], [2.13, 10.35, 28.67], [3.86, 10.68, 26.92], [2.71, 11.98, 26.92], [2.13, 10.35, 25.18], [3.86, 10.69, 23.37], [2.68, 11.99, 23.41], [2.13, 10.33, 21.74], [0.42, 0.91, 33.84], [7.29, 2.21, 33.84], [6.72, 0.58, 32.15], [0.42, 0.9, 30.39], [7.3, 2.2, 30.39], [6.72, 0.57, 28.67], [0.42, 0.9, 26.92], [7.3, 2.2, 26.92], [6.72, 0.58, 25.19], [0.43, 0.94, 23.43], [7.27, 2.21, 23.43], [6.7, 0.63, 21.66], [3.29, 13.62, 33.84], [2.13, 1.23, 33.84], [1.56, 13.29, 32.15], [3.28, 13.61, 30.39], [2.13, 1.22, 30.39], [1.56, 13.28, 28.67], [3.28, 13.61, 26.92], [2.13, 1.23, 26.92], [1.56, 13.28, 25.19], [3.29, 13.64, 23.4], [2.11, 1.25, 23.43], [1.55, 13.37, 21.8], [6.16, 12.64, 33.84], [5.0, 0.25, 33.84], [4.43, 12.31, 32.15], [6.15, 12.63, 30.39], [5.0, 0.25, 30.39], [4.43, 12.3, 28.67], [6.15, 12.63, 26.92], [5.0, 0.25, 26.92], [4.43, 12.31, 25.18], [6.16, 12.66, 23.41], [4.98, 0.26, 23.38], [4.39, 12.33, 21.74], [7.88, 3.84, 33.84], [6.72, 5.14, 33.84], [6.15, 3.51, 32.15], [7.87, 3.83, 30.39], [6.72, 5.13, 30.39], [6.15, 3.51, 28.67], [7.87, 3.83, 26.92], [6.72, 5.14, 26.92], [6.15, 3.51, 25.19], [7.9, 3.84, 23.43], [6.7, 5.11, 23.41], [6.15, 3.5, 21.64], [2.72, 2.87, 33.84], [1.56, 4.16, 33.84], [0.99, 2.53, 32.15], [2.71, 2.85, 30.39], [1.56, 4.16, 30.39], [0.99, 2.53, 28.67], [2.71, 2.86, 26.92], [1.56, 4.16, 26.92], [0.98, 2.53, 25.2], [2.73, 2.88, 23.44], [1.54, 4.14, 23.44], [0.99, 2.55, 21.64], [5.59, 1.89, 33.84], [4.43, 3.18, 33.84], [3.85, 1.56, 32.15], [5.58, 1.88, 30.39], [4.43, 3.18, 30.39], [3.86, 1.55, 28.67], [5.58, 1.88, 26.92], [4.43, 3.18, 26.92], [3.86, 1.56, 25.19], [5.6, 1.9, 23.41], [4.41, 3.18, 23.43], [3.85, 1.61, 21.68], [7.31, 6.78, 33.84], [6.15, 8.07, 33.84], [5.58, 6.44, 32.15], [7.3, 6.76, 30.39], [6.15, 8.07, 30.39], [5.58, 6.44, 28.67], [7.3, 6.77, 26.92], [6.15, 8.07, 26.92], [5.58, 6.44, 25.19], [7.32, 6.76, 23.38], [6.14, 8.04, 23.41], [5.59, 6.38, 21.68], [2.14, 5.8, 33.84], [0.98, 7.09, 33.84], [0.41, 5.47, 32.15], [2.14, 5.79, 30.39], [0.99, 7.09, 30.39], [0.41, 5.46, 28.67], [2.14, 5.79, 26.92], [0.99, 7.09, 26.92], [0.41, 5.46, 25.19], [2.16, 5.77, 23.43], [0.97, 7.06, 23.4], [0.43, 5.4, 21.68], [5.01, 4.82, 33.84], [3.85, 6.12, 33.84], [3.28, 4.49, 32.15], [5.01, 4.81, 30.39], [3.86, 6.11, 30.39], [3.28, 4.48, 28.67], [5.01, 4.81, 26.92], [3.86, 6.11, 26.92], [3.29, 4.48, 25.2], [5.03, 4.8, 23.43], [3.84, 6.07, 23.42], [3.28, 4.46, 21.65], [1.57, 8.73, 33.84], [0.41, 10.03, 33.84], [7.87, 8.4, 32.15], [1.56, 8.72, 30.39], [0.41, 10.02, 30.39], [7.87, 8.39, 28.67], [1.56, 8.72, 26.92], [0.41, 10.02, 26.92], [7.87, 8.39, 25.18], [1.58, 8.71, 23.42], [0.4, 10.01, 23.37], [7.89, 8.36, 21.71], [4.44, 7.75, 33.84], [3.28, 9.05, 33.84], [2.71, 7.42, 32.15], [4.43, 7.74, 30.39], [3.28, 9.04, 30.39], [2.71, 7.42, 28.67], [4.43, 7.74, 26.92], [3.28, 9.05, 26.92], [2.71, 7.41, 25.19], [4.46, 7.73, 23.39], [3.26, 9.02, 23.39], [2.72, 7.34, 21.82]], "largest_force_eV_per_A": 0.068}, "notes_on_the_results": {"warnings": ["ZrTe₅ has few states at its Fermi level, which its faces, strain or doping can therefore move, and it's calculated without spin–orbit coupling. On this k-mesh its slab shows a gap of 0.24 eV, within which that level is unsure, and the standard errors allow half of it."]}, "run_times": ["structure search with the learned potential PET-MAD and D3 (216 atoms): 311 s on 16 vCPUs (AMD EPYC).", "r²SCAN+rVV10 relaxation of a slab in our DFT code, 5 runs (48 to 216 atoms): 74 to 1,394 s each on 16 vCPUs (AMD EPYC, Intel Xeon).", "r²SCAN+rVV10 single point of a slab in our DFT code, 2 runs (216 atoms): 406 to 450 s each on 60 vCPUs (AMD EPYC).", "r²SCAN+rVV10 single point of a slab in our DFT code, 3 runs (48 to 168 atoms): 137 to 631 s each on 16 vCPUs (Intel Xeon)."]}